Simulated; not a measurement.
{"formula": "CaPa2S6", "space_group": "P-31m", "property": "relaxed structure and formation energy", "method": {"name": "r²SCAN+rVV10", "program": "dft", "known_error": "On compounds of Pa to Cm in our tests, with or without rVV10, it missed over 50 measured formation enthalpies by 0.07 to 0.08 eV per atom and 147 volumes by 2.2% on average. Its competing phases and elements may have used any of our builds. Put on one zero, their energies agreed within 0.13 meV per atom in nine of ten, but about one magnetic run in fifty ended in another state."}, "notes": ["A learned potential took the relaxation's first steps, and DFT finished it. No distortion of lower symmetry was looked for, except any that an order of spins or orbitals brings, so the crystal may be unstable against one.", "The values with spin–orbit coupling rest on a further run, with no atom moved. All the others leave it out. With Pa to Cm we haven't tested the coupling's effect on the formation energy against measurement, and it can differ much between functionals and between programs.", "The hull is built from a list of measured and predicted phases of these elements, in the same method. Most of those were relaxed by a learned potential and then loosely by DFT, which in a few left the potential's cell as it was.", "In our tests the cohesive energies of Th to Cm missed by up to 1 eV per atom.", "The formation energy is relative to fcc Ca, tetragonal Pa and orthorhombic S₈.", "Our list of phases has no other structure of this formula, so none was compared.", "Few compounds of Pa have been made, so a missing competing phase is likelier than usual.", "Protactinium has no stable isotope, so this crystal is radioactive.", "The gap in r²SCAN+rVV10 is typically 20 to 30% too narrow, by our tests.", "With spin–orbit coupling a gap in r²SCAN+rVV10 is usually too narrow, so it needn't be nearer the real one than the gap without."], "structure": {"cell": {"a": 6.893, "c": 5.887}, "sites": [["Ca", "1a", 0, 0, 0], ["Pa", "2d", "1/3", "2/3", 0.5], ["S", "6k", 0.3569, 0, 0.2583]], "relaxed_in": "r²SCAN+rVV10", "before_relaxation": {"source": "a calculated one from the Alexandria database", "space_group": "P-31m", "cell": {"a": 6.939, "c": 5.993}, "sites": [["Ca", "1a", 0, 0, 0], ["Pa", "2d", "1/3", "2/3", 0.5], ["S", "6k", 0.3569, 0, 0.2637]]}}, "values": {"formation_energy_eV_per_atom": -1.876, "energy_above_hull_meV_per_atom": 58, "cohesive_energy_eV_per_atom": 5.7, "band_gap_eV": 2.0, "gap_is_direct": true, "least_direct_gap_eV": 2.0, "density_g_per_cm3": 4.76, "volume_Å3_per_atom": 26.92, "magnetic_order": "none", "formation_energy_with_spin_orbit_eV_per_atom": -1.893, "band_gap_with_spin_orbit_eV": 1.82, "least_direct_gap_with_spin_orbit_eV": 1.83, "dimensions_of_bonding": 3, "is_polar": false, "nearest_neighbours_Å": {"Pa–S": 2.64, "Ca–S": 2.89}, "neighbours": {"Ca": "6 S at 2.89 Å [CaS₆ octahedron, angles 85 to 95°]", "Pa": "6 S at 2.64 Å [PaS₆ octahedron, angles 82 to 94°]", "S": "2 Pa at 2.64 Å and 1 Ca at 2.89 Å"}, "shortest_distances_of_other_pairs_Å": {"Pa–Pa": 3.98}, "lowest_mixture_of_other_formulas": [{"formula": "Pa2S5", "space_group": "C2/c", "share_of_atoms": 0.778, "formation_energy_eV_per_atom": -1.776, "structure_is_from": "Alexandria"}, {"formula": "CaS", "space_group": "Fm-3m", "share_of_atoms": 0.222, "formation_energy_eV_per_atom": -2.485, "structure_is_from": "the Materials Project"}], "energy_above_that_mixture_meV_per_atom": 58}, "notes_on_the_results": {"notes": ["Through its 6 S, Ca shares corners with 12 Pa. Through its 6 S, Pa shares edges with 3 Pa, and corners with 6 Ca.", "No moments survive from a start with parallel spins.", "The band gap is direct, at A."]}, "run_times": {"relaxation_and_ground_state": ["The learned potential PET-MAD, first guess at the structure, which DFT may not use (9 atoms): 14 s on 4 vCPUs (AMD EPYC).", "r²SCAN+rVV10 single point, 3 runs (9 atoms): from 9 s (36 k-points) to 17 s (4×4×4 k-mesh, spin-polarised) on 4 vCPUs (Intel Xeon), summing to 38 s.", "r²SCAN+rVV10 relaxation (9 atoms, 4×4×4 k-mesh, 6 steps): 16 s on 4 vCPUs (Intel Xeon).", "r²SCAN+rVV10 single point with band energies, 2 runs (9 atoms, 4×4×4 k-mesh): 18 s (bands at 20 k-points) and 26 s (bands at 48 k-points) on 4 vCPUs (Intel Xeon).", "r²SCAN+rVV10+SOC single point with band energies, 2 runs (9 atoms, 36 k-points): 10 s (bands at 9 k-points) and 14 s (with a search for the band edges over many further k-points) on 16 vCPUs (Intel Xeon).", "Together these used 14 vCPU-minutes."]}}